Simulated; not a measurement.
{"formula": "InAlO3", "space_group": "Pnma", "property": "phonon spectrum", "method": {"name": "harmonic phonons by finite displacements in r²SCAN", "program": "The DFT code for the forces and phonopy 4.13 for the interpolation, with our own scripts for the force constants and sums", "known_error": "In our tests of r²SCAN on insulators without moments, the highest optical frequency at Γ, without any longitudinal shift, was typically 1.3% from the measured one (91 crystals) and the entropy at 298 K 1.2% (62), with nine in ten within about 6 and 4%, but one soft polar mode was 30% too low."}, "notes": ["The force constants are from frozen waves at 8 distinct wavevectors, on a superlattice that is at least 10 Å across.", "The LO–TO splitting is from Born charges and ε∞ found by perturbation theory with r²SCAN.", "The optical frequencies at Γ are without the shift of the longitudinal modes.", "The sums over the modes are given whether or not the crystal survives to each temperature, and leave out anharmonicity and thermal expansion.", "An instability between the calculated wavevectors could be missed, as could a weak one to a uniform strain.", "The Debye temperature is that of a Debye spectrum with the same mean frequency, and can lie far from the usual one, which rests on the sound waves.", "The dispersion's lines are in the reciprocal axes of the conventional cell, and run from Γ up to the wave that doubles the primitive cell. A point with * is interpolated, which is least sure for the lowest branches, and can make a real mode imaginary. At ζ = 0 the longitudinal modes have their shift for that direction.", "Wavevectors q are in the reciprocal axes of the conventional cell.", "The remaining notes are on the crystal's structure and ground state.", "The gap in r²SCAN is typically 20 to 30% too narrow, by our tests."], "caution": "The crystal's structure or ground state is in some doubt; see the notes after the results.", "values": {"has_imaginary_modes": false, "highest_frequency_cm-1": 759, "optical_frequencies_at_gamma_cm-1": [101, 122, 131, 136, 144, 145, 159, 166, 176, 203, 214, 239, 258, 260, 261, 277, 315, 323, 341, 342, 352, 372, 382, 385, 391, 394, 398, 434, 435, 443, 445, 459, 461, 467, 468, 470, 474, 481, 487, 509, 532, 543, 551, 556, 585, 590, 599, 599, 600, 606, 635, 644, 654, 665, 681, 701, 705], "highest_longitudinal_frequency_at_gamma_cm-1": 759, "frequencies_at_zone_boundary_cm-1": {"q = (0, 1/2, 0)": [89, 89, 95, 95, 121, 121, 127, 127, 165, 165, 181, 181, 222, 222, 226, 226, 275, 275, 299, 299, 315, 315, 360, 360, 369, 369, 394, 394, 430, 430, 439, 439, 442, 442, 470, 470, 476, 476, 479, 479, 481, 481, 516, 516, 556, 556, 579, 579, 599, 599, 616, 616, 629, 629, 663, 663, 694, 694, 709, 709], "q = (1/2, 0, 1/2)": [90, 90, 116, 116, 119, 119, 127, 127, 156, 156, 212, 212, 236, 236, 275, 275, 286, 286, 306, 306, 324, 324, 354, 354, 358, 358, 395, 395, 398, 398, 437, 437, 442, 442, 445, 445, 470, 470, 504, 504, 506, 506, 516, 516, 551, 551, 590, 590, 600, 600, 620, 620, 636, 636, 676, 676, 679, 679, 683, 683], "q = (1/2, 1/2, 0)": [100, 100, 100, 100, 128, 128, 128, 128, 166, 166, 166, 166, 247, 247, 247, 247, 297, 297, 297, 297, 351, 351, 351, 351, 386, 386, 386, 386, 425, 425, 425, 425, 452, 452, 452, 452, 488, 488, 488, 488, 505, 505, 505, 505, 571, 571, 571, 571, 596, 596, 596, 596, 623, 623, 623, 623, 720, 720, 720, 720], "q = (0, 0, 1/2)": [104, 104, 115, 115, 116, 116, 130, 130, 155, 155, 189, 189, 190, 190, 274, 274, 295, 295, 316, 316, 326, 326, 334, 334, 370, 370, 382, 382, 414, 414, 436, 436, 443, 443, 447, 447, 472, 472, 490, 490, 506, 506, 514, 514, 540, 540, 540, 540, 586, 586, 611, 611, 636, 636, 658, 658, 707, 707, 731, 731], "q = (1/2, 0, 0)": [107, 107, 107, 107, 114, 114, 137, 137, 164, 164, 173, 173, 188, 188, 276, 276, 281, 281, 322, 322, 342, 342, 345, 345, 367, 367, 392, 392, 422, 422, 426, 426, 449, 449, 454, 454, 480, 480, 484, 484, 520, 520, 540, 540, 548, 548, 562, 562, 592, 592, 614, 614, 622, 622, 636, 636, 698, 698, 730, 730], "q = (1/2, 1/2, 1/2)": [111, 111, 111, 111, 122, 122, 122, 122, 174, 174, 174, 174, 275, 275, 275, 275, 292, 292, 292, 292, 331, 331, 331, 331, 380, 380, 380, 380, 418, 418, 418, 418, 460, 460, 460, 460, 486, 486, 486, 486, 498, 498, 498, 498, 561, 561, 561, 561, 620, 620, 620, 620, 644, 644, 644, 644, 691, 691, 691, 691], "q = (0, 1/2, 1/2)": [112, 112, 113, 113, 131, 131, 135, 135, 138, 138, 170, 170, 215, 215, 262, 262, 293, 293, 319, 319, 322, 322, 344, 344, 375, 375, 383, 383, 415, 415, 437, 437, 445, 445, 461, 461, 462, 462, 492, 492, 505, 505, 508, 508, 525, 525, 569, 569, 575, 575, 606, 606, 639, 639, 648, 648, 721, 721, 722, 722]}, "dispersion_cm-1": {"(ζ, 0, 0)": {"ζ = 0": [0, 0, 0, 101, 122, 131, 136, 145, 149, 159, 166, 176, 203, 214, 239, 258, 261, 277, 290, 315, 323, 341, 343, 352, 372, 383, 385, 394, 398, 399, 434, 435, 443, 455, 459, 461, 467, 470, 474, 481, 487, 509, 532, 533, 543, 556, 585, 590, 599, 599, 600, 606, 626, 635, 654, 662, 681, 701, 705, 755], "ζ = 1/4*": [60, 69, 106, 112, 121, 135, 137, 144, 145, 163, 165, 169, 187, 207, 254, 258, 269, 292, 301, 306, 331, 341, 344, 363, 372, 380, 391, 395, 402, 405, 435, 441, 443, 452, 456, 464, 464, 476, 476, 496, 505, 509, 526, 534, 546, 554, 566, 573, 592, 594, 596, 625, 626, 635, 647, 666, 668, 706, 710, 748], "ζ = 1/2": [107, 107, 107, 107, 114, 114, 137, 137, 164, 164, 173, 173, 188, 188, 276, 276, 281, 281, 322, 322, 342, 342, 345, 345, 367, 367, 392, 392, 422, 422, 426, 426, 449, 449, 454, 454, 480, 480, 484, 484, 520, 520, 540, 540, 548, 548, 562, 562, 592, 592, 614, 614, 622, 622, 636, 636, 698, 698, 730, 730]}, "(0, ζ, 0)": {"ζ = 0": [0, 0, 0, 101, 131, 136, 144, 145, 159, 166, 176, 203, 207, 214, 239, 258, 260, 270, 277, 315, 323, 341, 343, 352, 372, 383, 391, 394, 398, 414, 435, 443, 445, 459, 461, 461, 467, 468, 470, 474, 487, 509, 532, 543, 551, 556, 585, 590, 593, 599, 600, 606, 635, 644, 654, 665, 681, 701, 705, 712], "ζ = 1/4*": [49, 51, 73, 104, 126, 128, 136, 137, 161, 167, 176, 196, 214, 215, 235, 242, 271, 271, 285, 311, 314, 334, 345, 365, 370, 375, 378, 406, 416, 419, 436, 440, 446, 455, 462, 463, 468, 472, 476, 476, 485, 496, 521, 533, 551, 567, 572, 584, 598, 603, 604, 613, 627, 640, 655, 675, 676, 705, 707, 708], "ζ = 1/2": [89, 89, 95, 95, 121, 121, 127, 127, 165, 165, 181, 181, 222, 222, 226, 226, 275, 275, 299, 299, 315, 315, 360, 360, 369, 369, 394, 394, 430, 430, 439, 439, 442, 442, 470, 470, 476, 476, 479, 479, 481, 481, 516, 516, 556, 556, 579, 579, 599, 599, 616, 616, 629, 629, 663, 663, 694, 694, 709, 709]}, "(0, 0, ζ)": {"ζ = 0": [0, 0, 0, 101, 122, 131, 136, 144, 145, 161, 166, 176, 203, 214, 258, 260, 261, 277, 283, 315, 323, 341, 343, 352, 372, 385, 385, 391, 394, 414, 434, 435, 443, 445, 461, 463, 467, 468, 470, 474, 481, 509, 524, 543, 551, 556, 585, 588, 590, 599, 600, 606, 635, 644, 654, 663, 665, 701, 705, 759], "ζ = 1/4*": [62, 67, 105, 116, 119, 132, 142, 149, 149, 149, 149, 170, 198, 235, 247, 268, 269, 274, 288, 318, 321, 342, 345, 355, 362, 385, 387, 398, 403, 422, 426, 435, 444, 448, 451, 453, 463, 471, 472, 480, 496, 509, 524, 527, 532, 536, 569, 570, 582, 609, 611, 614, 621, 637, 658, 663, 688, 707, 710, 751], "ζ = 1/2": [104, 104, 115, 115, 116, 116, 130, 130, 155, 155, 189, 189, 190, 190, 274, 274, 295, 295, 316, 316, 326, 326, 334, 334, 370, 370, 382, 382, 414, 414, 436, 436, 443, 443, 447, 447, 472, 472, 490, 490, 506, 506, 514, 514, 540, 540, 540, 540, 586, 586, 611, 611, 636, 636, 658, 658, 707, 707, 731, 731]}}, "density_of_states": {"bin_width_cm-1": 40, "percent_of_modes": [0, 1, 7, 8, 6, 2, 5, 6, 6, 6, 7, 10, 8, 5, 6, 8, 3, 5, 1]}, "mean_frequency_cm-1": 402, "mean_frequency_by_element_cm-1": {"In": 168, "Al": 414, "O": 476}, "debye_temperature_of_the_mean_frequency_K": 771, "widest_gap_cm-1": 0, "zero_point_energy_meV_per_atom": 74.8, "vibrational_free_energy_meV_per_atom": {"50 K": 75, "100 K": 74, "200 K": 67, "298 K": 54, "600 K": -20, "1000 K": -174}, "vibrational_entropy_J_per_K_mol_atoms": {"50 K": 0.7, "100 K": 3.2, "200 K": 9.7, "298 K": 16.0, "600 K": 30.5, "1000 K": 42.5}, "isochoric_heat_capacity_J_per_K_mol_atoms": {"50 K": 1.9, "100 K": 5.8, "200 K": 13.4, "298 K": 18.0, "600 K": 22.8, "1000 K": 24.1}, "isochoric_specific_heat_at_298_K_J_per_g_K": 0.474, "mean_on_site_force_constant_N_per_m": {"In": 258, "Al": 298, "O": 236}, "rms_displacement_along_one_axis_at_298_K_Å": {"In": 0.062, "Al": 0.058, "O": 0.067}, "rms_displacement_along_one_axis_at_0_K_Å": {"In": 0.033, "Al": 0.042, "O": 0.051}, "rms_displacement_by_axis_at_298_K_Å": {"In": {"a": 0.057, "b": 0.07, "c": 0.059}, "Al": {"a": 0.057, "b": 0.059, "c": 0.057}, "O": {"a": 0.066, "b": 0.07, "c": 0.066}}}, "structure": {"cell": {"a": 5.243, "b": 7.387, "c": 5.054}, "sites": [["In", "4c", 0.0562, 0.25, 0.4817], ["Al", "4a", 0, 0, 0], ["O", "4c", 0.4557, 0.25, 0.6113], ["O", "8d", 0.2006, 0.5587, 0.6973]], "relaxed_in": "r²SCAN", "starting_structure": "a calculated one from the Open Quantum Materials Database"}, "ground_state": {"method": "r²SCAN", "program": "dft", "energy_above_hull_meV_per_atom": 47, "magnetic_order": "none"}, "notes_on_the_results": {"notes": ["The zone's boundary is listed only where a wave doubles the cell. The softest mode there has 73% of its kinetic energy on In and 18% on O. In moves furthest.", "The spectrum has no gap wider than 6 cm⁻¹.", "The remaining notes are on the crystal's structure and ground state.", "Another structure of this formula, one from the Materials Project in space group P6_3/mmc, lies 15 meV per atom below the crystal."]}, "run_times": {"this_property": ["r²SCAN single point (20 atoms, 128 k-points): 20 s on 4 vCPUs (AMD EPYC).", "r²SCAN single point, 80 runs: from 11 s (20 atoms, 128 k-points) to 38 s (40 atoms, 64 k-points) on 16 vCPUs (AMD EPYC), summing to 32 min.", "r²SCAN DFPT permittivity and Born charges with their ground state (20 atoms, 75 k-points, further k-points of its own for the field's response): 17 s on 16 vCPUs (AMD EPYC).", "phonopy, phonon spectrum and thermal properties from given force constants (20 atoms): 6 s on 4 vCPUs (Intel Xeon).", "phonopy, phonon density of states from given force constants (20 atoms): 3 s on 4 vCPUs (Intel Xeon).", "phonopy, phonon dispersion from given force constants (20 atoms): 2 s on 4 vCPUs (Intel Xeon).", "Together these used 8.5 vCPU-hours."]}}